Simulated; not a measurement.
{"material": "amorphous Si₀.₆Hf₀.₄O₂ on InGaAs₂", "family": "amorphous insulators on silicon, germanium and other cubic channels", "design": {"channel": "InGaAs2", "host": "Si", "guest": "Hf", "share": 0.4, "nitrogen": 0}, "what": "one periodic stack of amorphous Si₀.₆Hf₀.₄O₂ and InGaAs₂(001), with two interfaces", "formula": "Ga24Hf20In24As40O112Si30", "method": "A stack is periodic, with two abrupt interfaces on InGaAs₂(001), and has no native oxide, interlayer, hydrogen or fixed charge. Both of the channel's faces end in Ga and In. The insulator has just enough extra anions to take the electrons of the faces' cut bonds. The channel is an unstrained, ordered cell of eight atoms, and not a random alloy. The insulator was melted and quenched between the faces by the learned potential PET-MAD, with every mass set to 25 u, under restraints that keep the channel whole, its back bonds free of anions, the anions apart and the film unpolarised. Then r²SCAN relaxed it for up to about eight steps at one k-point, with the channel's inner planes held, and lined up the two sides by the potentials at their atoms. The insulator's edges are medians over 6 cells of the glass alone, which PET-MAD quenched and r²SCAN relaxed. They are from PBE0 with 1/ε∞ of exact exchange, in one snapshot of PET-MAD's zero-point and 300 K vibrations. The channel's edges are HSE06's at r²SCAN's lattice, with the valence edge raised as spin–orbit coupling raises r²SCAN's. The code is our DFT code, but for the channel's lattice and spin–orbit shift and the glass's ε∞, which are VASP's.", "check_against_measurements": {"summary": "This method failed its check, against internal photoemission from one group on 12 channels and photoemission from seven groups on silicon. Between channels, a change in the insulator's conduction edge over the channel's valence edge was 0.68 eV off (root mean square), where 0.5 was allowed and predicting no change gives 0.70. A change of insulator was 0.69 eV off for electrons, against 0.64, and 0.87 for holes, against 0.92. Without silica, both were about twice as far off as predicting no change. Against internal photoemission, the conduction edges of insulators other than silica lay 0.5 eV too low on silicon, on average, and 0.5 eV too high on germanium. Barriers for holes were 0.7 eV too high on average, and Al₂O₃'s and HfO₂'s on silicon 0.9 to 2.3 eV too high. Nine of the alloy channels weren't compared, SiGe among them. The channel's gap, which the barrier for electrons subtracts, is unchecked, as are the density, the permittivity and the bonds.", "properties": {}}, "caveats": ["The potential feels no long-range field, and it sets where the ions near the interface end up, and so the interface's dipole. Melting eight pairs again in r²SCAN moved their mean barriers by up to 0.7 eV, and the standard errors leave that out.", "A stack has a gap if r²SCAN gives it over 0.3 eV at its one k-point. The others are averaged in, and the mean is unsound if they are the majority.", "By our own rule, a cell is partly crystallised if its cations' strongest Bragg peak is over half a perfect crystal's. Glassy ones have 0.15 to 0.4 of it, and some lie between.", "The hybrid's gaps of these glasses can miss those of real films by about 2 eV either way. Silica's is 9.9 eV against a measured 8.9 (Afanas'ev and Stesmans, 2000)."], "this_stack": {"electron_barrier_ev": 3.022, "hole_barrier_ev": 4.438, "r2scan_gap_at_one_k_point_ev": 1.411}, "mean_of_all_stacks": {"electron_barrier_ev": 3.613, "hole_barrier_ev": 3.847, "percent_with_a_gap": 100.0}, "partly_crystallised": false, "strongest_bragg_peak_of_the_cations": 0.175, "mean_atom_of_the_channel_faces": {"bonds_to_insulator_anions": 2.125, "bonds_to_insulator_cations": 0.125, "bonds_along_the_face": 0.0, "share_with_under_four_bonds": 0.0}, "largest_force_left_ev_angstrom": 0.365, "quench_ps": 14.1, "structure_from_learned_potential": {"lattice_angstrom": [[11.782, 0.0, 0.0], [0.0, 11.782, 0.0], [0.0, 0.0, 33.849]], "sites_fractional": [["Ga", 0.019, 0.9936, 0.4258], ["In", 0.2288, 0.2396, 0.4526], ["Ga", 0.9784, 0.5394, 0.4347], ["In", 0.2159, 0.722, 0.4337], ["Ga", 0.4777, 0.024, 0.4307], ["In", 0.7188, 0.2219, 0.4366], ["Ga", 0.5151, 0.4762, 0.4384], ["In", 0.7737, 0.7899, 0.4307], ["As", 0.104, 0.3816, 0.4021], ["As", 0.3607, 0.1478, 0.3915], ["As", 0.1268, 0.8662, 0.3835], ["As", 0.3894, 0.6175, 0.3994], ["As", 0.6176, 0.3642, 0.3893], ["As", 0.884, 0.1245, 0.3938], ["As", 0.6023, 0.8852, 0.3941], ["As", 0.8722, 0.6412, 0.3845], ["Ga", 0.9999, 0.2562, 0.3518], ["In", 0.255, 0.006, 0.3461], ["Ga", 0.0005, 0.7512, 0.344], ["In", 0.2459, 0.4939, 0.3529], ["Ga", 0.4947, 0.2487, 0.3473], ["In", 0.7496, 0.0009, 0.3487], ["Ga", 0.497, 0.7475, 0.3509], ["In", 0.7463, 0.4966, 0.3468], ["As", 0.1151, 0.125, 0.3046], ["As", 0.385, 0.375, 0.3046], ["As", 0.1151, 0.625, 0.3046], ["As", 0.385, 0.875, 0.3046], ["As", 0.6151, 0.125, 0.3046], ["As", 0.885, 0.375, 0.3046], ["As", 0.6151, 0.625, 0.3046], ["As", 0.885, 0.875, 0.3046], ["Ga", 0.0, 0.0, 0.261], ["In", 0.25, 0.25, 0.261], ["Ga", 0.0, 0.5, 0.261], ["In", 0.25, 0.75, 0.261], ["Ga", 0.5, 0.0, 0.261], ["In", 0.75, 0.25, 0.261], ["Ga", 0.5, 0.5, 0.261], ["In", 0.75, 0.75, 0.261], ["As", 0.1151, 0.375, 0.2175], ["As", 0.385, 0.125, 0.2175], ["As", 0.1151, 0.875, 0.2175], ["As", 0.385, 0.625, 0.2175], ["As", 0.6151, 0.375, 0.2175], ["As", 0.885, 0.125, 0.2175], ["As", 0.6151, 0.875, 0.2175], ["As", 0.885, 0.625, 0.2175], ["Ga", 0.0, 0.25, 0.174], ["In", 0.25, 0.0, 0.174], ["Ga", 0.0, 0.75, 0.174], ["In", 0.25, 0.5, 0.174], ["Ga", 0.5, 0.25, 0.174], ["In", 0.75, 0.0, 0.174], ["Ga", 0.5, 0.75, 0.174], ["In", 0.75, 0.5, 0.174], ["As", 0.1151, 0.125, 0.1305], ["As", 0.385, 0.375, 0.1305], ["As", 0.1151, 0.625, 0.1305], ["As", 0.385, 0.875, 0.1305], ["As", 0.6151, 0.125, 0.1305], ["As", 0.885, 0.375, 0.1305], ["As", 0.6151, 0.625, 0.1305], ["As", 0.885, 0.875, 0.1305], ["Ga", 0.9903, 0.0129, 0.0856], ["In", 0.2535, 0.2401, 0.0861], ["Ga", 0.0031, 0.5019, 0.0872], ["In", 0.2516, 0.7461, 0.0876], ["Ga", 0.4928, 0.0073, 0.0892], ["In", 0.7477, 0.2547, 0.0848], ["Ga", 0.5053, 0.4948, 0.0885], ["In", 0.7579, 0.7481, 0.0876], ["As", 0.1133, 0.3713, 0.044], ["As", 0.397, 0.1302, 0.0411], ["As", 0.1177, 0.8867, 0.0482], ["As", 0.3923, 0.6168, 0.0462], ["As", 0.611, 0.3762, 0.0395], ["As", 0.8738, 0.1385, 0.0346], ["As", 0.6187, 0.8853, 0.0524], ["As", 0.8974, 0.6311, 0.0431], ["Ga", 0.9758, 0.2928, 0.9945], ["In", 0.2853, 0.9637, 0.0073], ["Ga", 0.0353, 0.752, 0.0035], ["In", 0.2985, 0.4457, 0.01], ["Ga", 0.5289, 0.2456, 0.9821], ["In", 0.7061, 0.0192, 0.9992], ["Ga", 0.5141, 0.7538, 0.0111], ["In", 0.7281, 0.5337, 0.0041], ["O", 0.4805, 0.7448, 0.6728], ["O", 0.5645, 0.926, 0.6398], ["O", 0.7568, 0.5435, 0.5385], ["Si", 0.6124, 0.9973, 0.6011], ["O", 0.7602, 0.1161, 0.5333], ["O", 0.4954, 0.1515, 0.7622], ["O", 0.3729, 0.6011, 0.6265], ["Si", 0.3804, 0.7938, 0.5614], ["O", 0.0814, 0.2694, 0.5781], ["Si", 0.9081, 0.5087, 0.9411], ["O", 0.9619, 0.3655, 0.6525], ["O", 0.3705, 0.2518, 0.6804], ["O", 0.3227, 0.0054, 0.6653], ["O", 0.7832, 0.4577, 0.7181], ["Si", 0.634, 0.1247, 0.7773], ["Si", 0.6836, 0.2703, 0.906], ["O", 0.8716, 0.8841, 0.7348], ["O", 0.1697, 0.6909, 0.9842], ["Si", 0.8971, 0.2032, 0.8579], ["O", 0.0382, 0.9423, 0.5235], ["O", 0.1751, 0.6657, 0.902], ["Hf", 0.3495, 0.4104, 0.9172], ["O", 0.0045, 0.3822, 0.7327], ["Si", 0.0019, 0.9986, 0.6389], ["Si", 0.8136, 0.4618, 0.5714], ["O", 0.8826, 0.4023, 0.971], ["O", 0.8681, 0.2996, 0.8243], ["O", 0.6892, 0.0129, 0.7575], ["Si", 0.4126, 0.2391, 0.7897], ["O", 0.42, 0.5797, 0.7833], ["O", 0.1505, 0.5131, 0.5731], ["O", 0.8313, 0.804, 0.9044], ["O", 0.5106, 0.4592, 0.9204], ["O", 0.8105, 0.2841, 0.4822], ["Hf", 0.2853, 0.0104, 0.6058], ["O", 0.7765, 0.0358, 0.6872], ["O", 0.6677, 0.8473, 0.7047], ["O", 0.3891, 0.997, 0.478], ["Si", 0.3704, 0.7243, 0.6452], ["Si", 0.0511, 0.0015, 0.8272], ["O", 0.4198, 0.8571, 0.9866], ["O", 0.1035, 0.8495, 0.7223], ["Hf", 0.3227, 0.5233, 0.5768], ["Si", 0.889, 0.8837, 0.9375], ["O", 0.0081, 0.277, 0.8775], ["O", 0.008, 0.8241, 0.9549], ["O", 0.995, 0.1054, 0.6686], ["O", 0.1333, 0.2865, 0.5014], ["Si", 0.1994, 0.1214, 0.769], ["Si", 0.8317, 0.2311, 0.5244], ["O", 0.3109, 0.9113, 0.5503], ["O", 0.5475, 0.0788, 0.9687], ["O", 0.462, 0.0219, 0.8818], ["Hf", 0.7739, 0.3966, 0.772], ["O", 0.2752, 0.3936, 0.6188], ["Si", 0.4354, 0.3219, 0.509], ["O", 0.0937, 0.9155, 0.8613], ["O", 0.5721, 0.846, 0.9256], ["O", 0.6783, 0.1061, 0.6197], ["Si", 0.0426, 0.6043, 0.5749], ["O", 0.6472, 0.6192, 0.8901], ["O", 0.9603, 0.1632, 0.5286], ["Si", 0.5962, 0.4943, 0.8856], ["Si", 0.2919, 0.2722, 0.6427], ["O", 0.318, 0.6757, 0.5507], ["O", 0.7519, 0.253, 0.6712], ["O", 0.5802, 0.1235, 0.4556], ["Si", 0.159, 0.6111, 0.9461], ["O", 0.0127, 0.9279, 0.7897], ["Si", 0.5478, 0.863, 0.6822], ["Hf", 0.0046, 0.7953, 0.4969], ["Hf", 0.8808, 0.9965, 0.5478], ["O", 0.6131, 0.946, 0.5002], ["O", 0.1948, 0.5671, 0.7611], ["O", 0.1385, 0.0642, 0.456], ["O", 0.1084, 0.5192, 0.845], ["O", 0.2864, 0.2285, 0.7722], ["O", 0.9846, 0.7103, 0.767], ["O", 0.3961, 0.4121, 0.5433], ["O", 0.7185, 0.7026, 0.4848], ["O", 0.1824, 0.0978, 0.5446], ["O", 0.0962, 0.1565, 0.7415], ["Hf", 0.5169, 0.0924, 0.5123], ["O", 0.1579, 0.0788, 0.8116], ["Hf", 0.9656, 0.4381, 0.8461], ["O", 0.5734, 0.1245, 0.6873], ["O", 0.5688, 0.2138, 0.8881], ["O", 0.8996, 0.4912, 0.894], ["O", 0.2547, 0.6785, 0.8259], ["O", 0.9489, 0.0016, 0.9249], ["O", 0.0146, 0.6741, 0.5373], ["Hf", 0.035, 0.2468, 0.6982], ["O", 0.3141, 0.7603, 0.7572], ["O", 0.861, 0.5276, 0.4702], ["O", 0.5123, 0.7797, 0.5508], ["Hf", 0.6948, 0.7312, 0.9295], ["O", 0.4564, 0.3645, 0.7837], ["O", 0.5086, 0.0367, 0.5722], ["O", 0.1318, 0.9802, 0.6212], ["O", 0.2587, 0.5138, 0.9525], ["O", 0.7954, 0.1979, 0.8902], ["O", 0.9205, 0.0215, 0.6017], ["O", 0.0637, 0.6557, 0.4564], ["O", 0.255, 0.757, 0.6716], ["O", 0.4607, 0.9255, 0.7135], ["O", 0.1786, 0.8265, 0.4828], ["O", 0.6636, 0.2724, 0.9533], ["O", 0.6288, 0.5053, 0.4736], ["Hf", 0.4598, 0.9589, 0.9371], ["O", 0.3096, 0.1749, 0.6103], ["O", 0.6391, 0.487, 0.7819], ["Si", 0.7547, 0.9438, 0.722], ["Hf", 0.0912, 0.3878, 0.6139], ["Si", 0.111, 0.2365, 0.9105], ["Hf", 0.4182, 0.1022, 0.7034], ["Si", 0.2131, 0.5964, 0.8613], ["O", 0.787, 0.8869, 0.9699], ["O", 0.3926, 0.327, 0.9722], ["Si", 0.2958, 0.6422, 0.7815], ["O", 0.8451, 0.8416, 0.5257], ["O", 0.6948, 0.3956, 0.8859], ["O", 0.3639, 0.8212, 0.6101], ["O", 0.7036, 0.2394, 0.7689], ["O", 0.7505, 0.4719, 0.6137], ["Si", 0.5156, 0.124, 0.8573], ["O", 0.3146, 0.5148, 0.8738], ["O", 0.5534, 0.2596, 0.5214], ["Si", 0.9911, 0.8403, 0.7542], ["O", 0.0637, 0.2433, 0.9545], ["O", 0.4176, 0.3877, 0.4669], ["O", 0.16, 0.2818, 0.6603], ["Hf", 0.6663, 0.8224, 0.529], ["O", 0.6119, 0.0954, 0.8237], ["O", 0.8269, 0.3306, 0.5581], ["O", 0.9711, 0.8735, 0.6567], ["O", 0.0686, 0.6734, 0.6145], ["O", 0.0178, 0.6138, 0.6945], ["Hf", 0.1138, 0.9561, 0.9166], ["O", 0.623, 0.6743, 0.9832], ["O", 0.5239, 0.4833, 0.8451], ["Hf", 0.2819, 0.8744, 0.7187], ["O", 0.3617, 0.2037, 0.5014], ["Hf", 0.0731, 0.7467, 0.667], ["O", 0.14, 0.1089, 0.8991], ["Hf", 0.0302, 0.551, 0.7492], ["Si", 0.7426, 0.5627, 0.4898], ["Si", 0.6959, 0.1294, 0.6661], ["O", 0.9238, 0.8788, 0.4503], ["Hf", 0.8036, 0.405, 0.6644], ["O", 0.9481, 0.5014, 0.5835], ["Hf", 0.2209, 0.9818, 0.501], ["O", 0.9452, 0.0851, 0.8407], ["O", 0.2207, 0.3115, 0.9021], ["Si", 0.0963, 0.2033, 0.5359], ["O", 0.8103, 0.5998, 0.9528], ["O", 0.0373, 0.5487, 0.9495], ["Si", 0.5097, 0.4845, 0.7983], ["O", 0.2809, 0.0302, 0.7449], ["O", 0.4156, 0.194, 0.8343], ["O", 0.7064, 0.9221, 0.5771], ["O", 0.2726, 0.962, 0.9439], ["O", 0.9066, 0.4978, 0.7942]]}, "structure_after_r2scan": {"lattice_angstrom": [[11.782, 0.0, 0.0], [0.0, 11.782, 0.0], [0.0, 0.0, 33.849]], "sites_fractional": [["Ga", 0.0204, 0.9846, 0.4263], ["In", 0.2357, 0.2294, 0.4529], ["Ga", 0.9813, 0.5281, 0.4343], ["In", 0.2183, 0.7114, 0.4327], ["Ga", 0.4814, 0.0138, 0.4295], ["In", 0.7214, 0.2144, 0.4363], ["Ga", 0.5171, 0.4643, 0.439], ["In", 0.7747, 0.7799, 0.432], ["As", 0.1066, 0.373, 0.4025], ["As", 0.3642, 0.1426, 0.3919], ["As", 0.1282, 0.8592, 0.3836], ["As", 0.3937, 0.6111, 0.3997], ["As", 0.6193, 0.3574, 0.3891], ["As", 0.8873, 0.1192, 0.394], ["As", 0.6052, 0.8755, 0.3942], ["As", 0.875, 0.6353, 0.3852], ["Ga", 0.0007, 0.2532, 0.3514], ["In", 0.2533, 0.0037, 0.3466], ["Ga", 0.9986, 0.7493, 0.3441], ["In", 0.2454, 0.4913, 0.3533], ["Ga", 0.4941, 0.2464, 0.347], ["In", 0.7486, 0.9982, 0.3492], ["Ga", 0.4966, 0.7442, 0.3502], ["In", 0.7454, 0.495, 0.3472], ["As", 0.1151, 0.125, 0.3046], ["As", 0.385, 0.375, 0.3046], ["As", 0.1151, 0.625, 0.3046], ["As", 0.385, 0.875, 0.3046], ["As", 0.6151, 0.125, 0.3046], ["As", 0.885, 0.375, 0.3046], ["As", 0.6151, 0.625, 0.3046], ["As", 0.885, 0.875, 0.3046], ["Ga", 0.0, 0.0, 0.261], ["In", 0.25, 0.25, 0.261], ["Ga", 0.0, 0.5, 0.261], ["In", 0.25, 0.75, 0.261], ["Ga", 0.5, 0.0, 0.261], ["In", 0.75, 0.25, 0.261], ["Ga", 0.5, 0.5, 0.261], ["In", 0.75, 0.75, 0.261], ["As", 0.1151, 0.375, 0.2175], ["As", 0.385, 0.125, 0.2175], ["As", 0.1151, 0.875, 0.2175], ["As", 0.385, 0.625, 0.2175], ["As", 0.6151, 0.375, 0.2175], ["As", 0.885, 0.125, 0.2175], ["As", 0.6151, 0.875, 0.2175], ["As", 0.885, 0.625, 0.2175], ["Ga", 0.0, 0.25, 0.174], ["In", 0.25, 0.0, 0.174], ["Ga", 0.0, 0.75, 0.174], ["In", 0.25, 0.5, 0.174], ["Ga", 0.5, 0.25, 0.174], ["In", 0.75, 0.0, 0.174], ["Ga", 0.5, 0.75, 0.174], ["In", 0.75, 0.5, 0.174], ["As", 0.1151, 0.125, 0.1305], ["As", 0.385, 0.375, 0.1305], ["As", 0.1151, 0.625, 0.1305], ["As", 0.385, 0.875, 0.1305], ["As", 0.6151, 0.125, 0.1305], ["As", 0.885, 0.375, 0.1305], ["As", 0.6151, 0.625, 0.1305], ["As", 0.885, 0.875, 0.1305], ["Ga", 0.9917, 0.011, 0.0854], ["In", 0.2536, 0.2399, 0.0854], ["Ga", 0.0047, 0.501, 0.0865], ["In", 0.2514, 0.746, 0.0873], ["Ga", 0.4942, 0.0062, 0.0884], ["In", 0.748, 0.2537, 0.0846], ["Ga", 0.5056, 0.4941, 0.0877], ["In", 0.7601, 0.7465, 0.0873], ["As", 0.1148, 0.3709, 0.0421], ["As", 0.3974, 0.1279, 0.0399], ["As", 0.1189, 0.8856, 0.0462], ["As", 0.3916, 0.6162, 0.0454], ["As", 0.6126, 0.375, 0.0384], ["As", 0.8748, 0.1356, 0.0346], ["As", 0.6188, 0.8815, 0.0515], ["As", 0.9025, 0.6323, 0.0418], ["Ga", 0.9742, 0.29, 0.9939], ["In", 0.2861, 0.9611, 0.0047], ["Ga", 0.0403, 0.7516, 0.0001], ["In", 0.3017, 0.4443, 0.0081], ["Ga", 0.5315, 0.2421, 0.9816], ["In", 0.7095, 0.0138, 0.9987], ["Ga", 0.5151, 0.75, 0.0096], ["In", 0.7348, 0.5322, 0.0037], ["O", 0.4798, 0.7335, 0.6733], ["O", 0.5676, 0.9108, 0.6388], ["O", 0.7605, 0.5229, 0.539], ["Si", 0.6168, 0.9791, 0.5996], ["O", 0.7636, 0.0981, 0.5313], ["O", 0.5019, 0.1456, 0.7598], ["O", 0.3737, 0.5852, 0.6273], ["Si", 0.3835, 0.7769, 0.5612], ["O", 0.0801, 0.2502, 0.5777], ["Si", 0.9132, 0.5071, 0.9395], ["O", 0.9783, 0.3645, 0.6529], ["O", 0.3704, 0.2369, 0.6785], ["O", 0.3258, 0.989, 0.6647], ["O", 0.7487, 0.4608, 0.7134], ["Si", 0.6388, 0.1146, 0.7757], ["Si", 0.6806, 0.2704, 0.9031], ["O", 0.8739, 0.8733, 0.7342], ["O", 0.1727, 0.6895, 0.9797], ["Si", 0.8969, 0.2037, 0.8565], ["O", 0.0412, 0.9278, 0.5218], ["O", 0.1796, 0.6552, 0.8974], ["Hf", 0.3515, 0.4033, 0.9156], ["O", 0.9138, 0.3201, 0.7238], ["Si", 0.0038, 0.9667, 0.6369], ["Si", 0.8191, 0.4409, 0.5718], ["O", 0.8846, 0.401, 0.9691], ["O", 0.8718, 0.2992, 0.8225], ["O", 0.6897, 0.0005, 0.7558], ["Si", 0.4203, 0.2333, 0.7881], ["O", 0.436, 0.5735, 0.7769], ["O", 0.1585, 0.4983, 0.5709], ["O", 0.8359, 0.8039, 0.9023], ["O", 0.5093, 0.4603, 0.9167], ["O", 0.816, 0.2713, 0.482], ["Hf", 0.2852, 0.9899, 0.6046], ["O", 0.7774, 0.0189, 0.6851], ["O", 0.6701, 0.8325, 0.704], ["O", 0.3939, 0.9849, 0.477], ["Si", 0.3706, 0.7089, 0.6456], ["Si", 0.0584, 0.0141, 0.8239], ["O", 0.4196, 0.8528, 0.9849], ["O", 0.1055, 0.8463, 0.7198], ["Hf", 0.329, 0.5062, 0.5769], ["Si", 0.8949, 0.8837, 0.935], ["O", 0.0077, 0.2776, 0.8767], ["O", 0.0151, 0.8242, 0.9512], ["O", 0.9997, 0.0692, 0.6686], ["O", 0.1396, 0.27, 0.502], ["Si", 0.2047, 0.1287, 0.765], ["Si", 0.8356, 0.2138, 0.5236], ["O", 0.3143, 0.8939, 0.5496], ["O", 0.5516, 0.0755, 0.9676], ["O", 0.4688, 0.0143, 0.8808], ["Hf", 0.7875, 0.3795, 0.7635], ["O", 0.2785, 0.3747, 0.6176], ["Si", 0.4428, 0.3073, 0.509], ["O", 0.1008, 0.9199, 0.8552], ["O", 0.5796, 0.8454, 0.9269], ["O", 0.6841, 0.0879, 0.617], ["Si", 0.0483, 0.5856, 0.5751], ["O", 0.6552, 0.6191, 0.8917], ["O", 0.9638, 0.1454, 0.527], ["Si", 0.5986, 0.4984, 0.8834], ["Si", 0.2891, 0.2523, 0.6411], ["O", 0.3229, 0.6581, 0.5508], ["O", 0.7698, 0.2329, 0.6663], ["O", 0.5862, 0.1101, 0.4546], ["Si", 0.1648, 0.6061, 0.9426], ["O", 0.0216, 0.9555, 0.7826], ["Si", 0.5501, 0.8504, 0.6816], ["Hf", 0.0091, 0.7796, 0.4961], ["Hf", 0.8846, 0.9782, 0.5456], ["O", 0.6172, 0.9278, 0.4986], ["O", 0.21, 0.57, 0.7594], ["O", 0.1434, 0.0531, 0.4559], ["O", 0.1048, 0.5282, 0.8355], ["O", 0.2984, 0.23, 0.7672], ["O", 0.0043, 0.7333, 0.7761], ["O", 0.4068, 0.3982, 0.5435], ["O", 0.7163, 0.684, 0.4847], ["O", 0.1841, 0.0788, 0.5453], ["O", 0.1052, 0.1741, 0.7375], ["Hf", 0.5237, 0.0784, 0.511], ["O", 0.1614, 0.0973, 0.8089], ["Hf", 0.9671, 0.435, 0.8443], ["O", 0.579, 0.1191, 0.684], ["O", 0.5667, 0.2135, 0.8842], ["O", 0.9032, 0.4911, 0.8919], ["O", 0.275, 0.6709, 0.8241], ["O", 0.9543, 0.0003, 0.9211], ["O", 0.0254, 0.6723, 0.5415], ["Hf", 0.0172, 0.2203, 0.6919], ["O", 0.325, 0.7611, 0.7552], ["O", 0.8656, 0.5174, 0.4707], ["O", 0.5153, 0.7642, 0.551], ["Hf", 0.7029, 0.7315, 0.93], ["O", 0.4666, 0.3582, 0.7882], ["O", 0.5144, 0.0196, 0.5706], ["O", 0.1351, 0.944, 0.6214], ["O", 0.2686, 0.5144, 0.9499], ["O", 0.7933, 0.1974, 0.8878], ["O", 0.9271, 0.9991, 0.5997], ["O", 0.0676, 0.6435, 0.4567], ["O", 0.2553, 0.7426, 0.6716], ["O", 0.4666, 0.9192, 0.7124], ["O", 0.1836, 0.8137, 0.4822], ["O", 0.6609, 0.2722, 0.9502], ["O", 0.6329, 0.484, 0.4746], ["Hf", 0.4645, 0.9556, 0.9365], ["O", 0.3097, 0.1536, 0.6093], ["O", 0.6541, 0.4703, 0.7823], ["Si", 0.7554, 0.9306, 0.7208], ["Hf", 0.0971, 0.3728, 0.6117], ["Si", 0.107, 0.2316, 0.9105], ["Hf", 0.4263, 0.0944, 0.7022], ["Si", 0.2179, 0.5876, 0.8565], ["O", 0.7965, 0.8856, 0.9688], ["O", 0.3958, 0.3246, 0.9705], ["Si", 0.3156, 0.6411, 0.7788], ["O", 0.848, 0.8239, 0.5237], ["O", 0.6929, 0.3951, 0.8827], ["O", 0.3657, 0.8043, 0.6099], ["O", 0.7102, 0.2256, 0.7663], ["O", 0.7655, 0.4523, 0.6154], ["Si", 0.518, 0.1158, 0.8552], ["O", 0.3056, 0.4916, 0.8686], ["O", 0.5619, 0.2452, 0.5201], ["Si", 0.9993, 0.8533, 0.7528], ["O", 0.0538, 0.2303, 0.9536], ["O", 0.4201, 0.3726, 0.4668], ["O", 0.1568, 0.2568, 0.657], ["Hf", 0.668, 0.805, 0.528], ["O", 0.6155, 0.0871, 0.8221], ["O", 0.8297, 0.3095, 0.5584], ["O", 0.9667, 0.8427, 0.6542], ["O", 0.069, 0.6341, 0.6193], ["O", 0.0175, 0.611, 0.7043], ["Hf", 0.1185, 0.9525, 0.9121], ["O", 0.6289, 0.6723, 0.9831], ["O", 0.5297, 0.5074, 0.8426], ["Hf", 0.2854, 0.8724, 0.7157], ["O", 0.3682, 0.1895, 0.5024], ["Hf", 0.0752, 0.7258, 0.6682], ["O", 0.1404, 0.1074, 0.8961], ["Hf", 0.0428, 0.5815, 0.7605], ["Si", 0.7455, 0.5451, 0.4905], ["Si", 0.7024, 0.1158, 0.663], ["O", 0.9267, 0.868, 0.4501], ["Hf", 0.815, 0.3904, 0.6683], ["O", 0.9559, 0.4802, 0.579], ["Hf", 0.2258, 0.9685, 0.4997], ["O", 0.9481, 0.0877, 0.8391], ["O", 0.2151, 0.3097, 0.9053], ["Si", 0.0992, 0.1853, 0.5357], ["O", 0.8212, 0.6021, 0.9524], ["O", 0.0455, 0.5392, 0.9465], ["Si", 0.525, 0.4818, 0.7962], ["O", 0.2785, 0.0278, 0.7426], ["O", 0.4144, 0.1764, 0.831], ["O", 0.7103, 0.9018, 0.5763], ["O", 0.2738, 0.9592, 0.9409], ["O", 0.9203, 0.4872, 0.7884]]}, "definitions": "The barrier for holes is the channel's valence edge less the insulator's, and that for electrons is the insulator's conduction edge less the channel's. By our own rule, the glass's valence edge passes over one filled level for every 20 anions, which in oxides usually puts it 0.2 to 0.7 eV under the highest, and with nitrogen can put it further. Its conduction edge passes over up to as many empty levels that are spread over fewer than ten atoms.", "run_times": ["r²SCAN and HSE06 on the channel's crystal in our DFT code (8 atoms): 279 s on 16 vCPUs (AMD EPYC).", "melt, quench and vibrations of the glass with PET-MAD, 6 runs (105 atoms): 2,410 to 2,754 s each on 4 vCPUs (AMD EPYC).", "r²SCAN relaxation of the glass in our DFT code, 6 runs (105 atoms): 123 to 707 s each on 16 vCPUs (AMD EPYC, Intel Xeon).", "levels of the glass in our DFT code, once with HSE06 and twice with dielectric-dependent PBE0, 6 runs (105 atoms): 325 to 522 s each on 16 vCPUs (AMD EPYC).", "melt and quench of the insulator on the channel with PET-MAD, 10 runs (250 atoms): 879 to 1,473 s each on 16 vCPUs (AMD EPYC, Intel Xeon).", "r²SCAN relaxation of the stack in our DFT code, 10 runs (250 atoms): 295 to 1,118 s each on 16 vCPUs (AMD EPYC, Intel Xeon)."]}